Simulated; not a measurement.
{"formula": "HfRh5As", "space_group": "P4/mmm", "property": "electric field gradients and quadrupole couplings", "method": {"name": "r²SCAN", "program": "dft", "known_error": "In our tests on 74 crystals, 83 quadrupole couplings of various elements lay typically 10% from the measured ones, and within 25% four times in five, though small ones can be far off."}, "notes": ["The gradients are for atoms at rest. Vzz is the tensor's principal value of largest size. A coupling is the size of eQVzz/h, for the isotope's tabulated quadrupole moment Q (Stone, IAEA, INDC(NDS)-0833, 2021). A site's number counts its element's sites in the structure's order.", "Spin–orbit coupling is left out, which can move the gradients at and beside Hf. In our tests it moved some heavy elements' by next to nothing, and Bi's in Bi₂Se₃ by over half."], "caution": "Some of these results are doubtful; see the notes after them.", "values": {"sites": {"Hf": {"Vzz_1e21_V_per_m2": -5.26, "asymmetry": 0.0, "isotope": "177Hf", "quadrupole_coupling_size_MHz": 428, "highest_NQR_line_MHz": 91.8}, "Rh1": {"Vzz_1e21_V_per_m2": -10.9, "asymmetry": 0.0}, "Rh2": {"Vzz_1e21_V_per_m2": 1.3, "asymmetry": 0.6}, "As": {"Vzz_1e21_V_per_m2": 5.07, "asymmetry": 0.0, "Vzz_axis": "along c", "isotope": "75As", "quadrupole_coupling_size_MHz": 38.2, "highest_NQR_line_MHz": 19.1}}}, "structure": {"cell": {"a": 3.956, "c": 6.814}, "sites": [["Hf", "1a", 0, 0, 0], ["Rh", "1c", 0.5, 0.5, 0], ["Rh", "4i", 0, 0.5, 0.2857], ["As", "1d", 0.5, 0.5, 0.5]], "relaxed_in": "r²SCAN", "starting_structure": "a calculated one from the Alexandria database"}, "ground_state": {"method": "r²SCAN", "program": "dft", "energy_above_hull_meV_per_atom": 27, "magnetic_order": "none"}, "notes_on_the_results": {"notes": ["By Löwdin's projections, As's p orbital along the axis of Vzz holds 1.13 electrons, and the two across it 1.21 each on average. These counts move charge from anions to cations, so they compare only between sites with like neighbours, and to about 0.03 electron. In our tests an imbalance of under 0.2 electron followed the gradient poorly.", "At Hf, Rh1 and Rh2, a coarser mesh of k-points may change the gradient by up to a quarter, or by 0.04 × 10²¹ V/m² where it is small."]}, "run_times": {"this_property": ["r²SCAN single point with electric field gradients (7 atoms, 3,600 k-points): 15 s on 16 vCPUs (AMD EPYC).", "r²SCAN single point with electric field gradients (7 atoms, 1,728 k-points): 34 s on 4 vCPUs (AMD EPYC).", "r²SCAN single point (7 atoms, 810 k-points): 25 s on 4 vCPUs (AMD EPYC).", "Together these used 7.9 vCPU-minutes."]}}